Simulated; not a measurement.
{"formula": "LaSiP3", "space_group": "P2_1/c", "property": "electronic permittivity and Born charges", "method": {"name": "HSE06 perturbation theory, with the ions held, on the structure from r²SCAN", "program": "dft", "known_error": "In our tests of HSE06 on 19 crystals without moments, the electronic permittivity was typically 2% from the measured one, and at worst 35% too low."}, "notes": ["The structure's stability wasn't tested in HSE06."], "caution": "Some of these results are doubtful; see the notes after them.", "values": {"electronic_permittivity": null, "refractive_index": null, "principal_refractive_indices": null, "birefringence": null, "reflectance_below_the_gap": null, "electronic_polarisability_Å3_per_formula_unit": null, "electronic_permittivity_tensor": null, "born_charges_e": null}, "structure": {"cell": {"a": 4.359, "b": 12.88, "c": 7.904, "beta": 93.62}, "sites": [["La", "4e", 0.1724, 0.1876, 0.0402], ["Si", "4e", 0.4724, 0.5542, 0.82], ["P", "4e", 0.1601, 0.058, 0.4555], ["P", "4e", 0.3213, 0.7099, 0.7429], ["P", "4e", 0.3321, 0.526, 0.3986]], "relaxed_in": "r²SCAN", "starting_structure": "a calculated one from the Open Quantum Materials Database"}, "ground_state": {"method": "r²SCAN", "program": "dft", "energy_above_hull_meV_per_atom": 5, "magnetic_order": "none"}, "notes_on_the_results": {"notes": ["The numbers that follow are only as calculated, and are too unsure to count as results. The response to a field didn't converge with the k-points of our usual mesh, and no finer one was run.", "Electronic permittivity ε∞, with the ions held: 9.86 along b, and from 10.02 to 10.10 in the plane of a and c, with a mean of 9.99. Well below the gap and above the vibrations, the mean gives a refractive index of 3.161, and the birefringence is 0.038.", "Born charges in e, as means over directions: La +3.91 (principal values +3.04, +4.16 and +4.53), Si +2.21 (principal values +1.43, +2.13 and +3.06), P1 −1.47 (principal values −1.96, −1.54 and −0.90), P2 −2.81 (principal values −3.25, −2.92 and −2.28), P3 −1.84 (principal values −2.29, −2.12 and −1.09).", "Where the gap without exact exchange is narrow or closed, as it is here, HSE06's electronic permittivity can be far off.", "The remaining notes are on the crystal's structure and ground state.", "The crystal lies 5 meV per atom above another structure of this formula, one from the Materials Project in space group Pna2_1.", "At its size, the gap in r²SCAN is typically 20 to 40% too narrow, by our tests, and can be under half the real one."]}, "run_times": {"this_property": ["HSE06 single point (20 atoms, 20 k-points): 17 s on 16 vCPUs (AMD EPYC).", "HSE06 DFPT permittivity and Born charges with their ground state (20 atoms, 20 k-points): 13 min on 32 vCPUs (AMD EPYC).", "Together these used 7.2 vCPU-hours."]}}